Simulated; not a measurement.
{"formula": "Ti4OS8Cl6", "space_group": "C2/c", "property": "effective masses", "method": {"name": "r²SCAN+rVV10 without spin–orbit coupling or phonons, as the bare bands' conductivity masses, averaged over each edge's carriers at 300 K", "program": "The DFT code and BoltzTraP2 26.3.1"}, "notes": ["A carrier's mass is the harmonic mean over directions.", "The distance to the next band is the least at one k-point, among the states within 0.1 eV of the edge.", "Values are capped at 50 mₑ. A heavier mass is only rough, and the interpolation's noise can make it far too light.", "Coordinates of k are in the reciprocal axes of the conventional cell."], "caution": "The crystal's structure or ground state is in some doubt; see the notes after the results.", "structure": {"cell": {"a": 9.127, "b": 16.13, "c": 12.632, "beta": 107.56}, "sites": [["Ti", "8f", 0.0517, 0.189, 0.1432], ["Ti", "8f", 0.1802, 0.0324, 0.2881], ["O", "4e", 0, 0.1105, 0.25], ["S", "8f", 0.0122, 0.0678, 0.672], ["S", "8f", 0.1147, 0.2883, 0.2917], ["S", "8f", 0.1864, 0.3453, 0.7661], ["S", "8f", 0.2168, 0.0695, 0.1134], ["Cl", "8f", 0.0543, 0.263, 0.9949], ["Cl", "8f", 0.1066, 0.4624, 0.1319], ["Cl", "8f", 0.1868, 0.1092, 0.4646]], "relaxed_in": "r²SCAN+rVV10", "starting_structure": "a measured one from the Crystallography Open Database"}, "values": {"electron_mass_mₑ": 6.1, "electron_masses_by_direction_mₑ": {"at 3° from a": 2.6, "at 3° from the normal to the ab plane": 13, "along b": 32}, "electron_density_of_states_mass_mₑ": 7.7, "effective_density_of_conduction_states_at_300_K_per_cm3": 5.3e+20, "conduction_bottom_at": "Γ", "distance_to_the_next_conduction_band_eV": 0.0, "hole_mass_mₑ": 8.6, "hole_masses_by_direction_mₑ": {"at 15° from the normal to the bc plane": 3.5, "at 15° from c": 18, "along b": "over 50"}, "hole_density_of_states_mass_mₑ": 9.4, "effective_density_of_valence_states_at_300_K_per_cm3": 7.2e+20, "valence_top_at": "near k = (0.42, 0.11, 0.11)", "distance_to_the_next_valence_band_eV": 0.0}, "ground_state": {"method": "r²SCAN+rVV10", "program": "dft", "energy_above_hull_meV_per_atom": 0, "magnetic_order": "none"}, "notes_on_the_results": {"notes": ["Holes, whose edge lies at a point near k = (0.42, 0.11, 0.11): 3.54 mₑ at 15° from the normal to the bc plane, 17.8 at 15° from c and 98 along b, with a harmonic mean of 8.60. Their density-of-states mass, with all bands and valleys, is 9.36 mₑ. At the edge's own wavevector, the next band lies 0.13 eV lower. Among the states within 0.1 eV of the edge, that vertical distance falls to zero.", "The remaining notes are on the crystal's structure and ground state.", "In our tests on crystals of molecules, so narrow a gap in r²SCAN+rVV10 was typically 25 to 40% narrower than HSE06's."], "on_the_method": {"known_error": "We have no test on crystals of molecules or on bands as narrow as its electrons' and holes', whose masses depend strongly on the functional, and whose real carriers often hop as small polarons."}}, "run_times": {"this_property": ["r²SCAN+rVV10 single point with band energies, 6 runs (38 atoms, 12 k-points): from 11 s (bands at 2 k-points) to 5.0 min (bands at 320 k-points) on 16 vCPUs, summing to 14 min.", "BoltzTraP2, band interpolation and Boltzmann transport (38 atoms, 12 bands, 311 irreducible k-points): 5 s on 4 vCPUs (Intel Xeon).", "Together these used 3.8 vCPU-hours."]}}